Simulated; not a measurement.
{"formula": "Y4BS3", "space_group": "Cmmm", "property": "electric field gradients and quadrupole couplings", "method": {"name": "r²SCAN", "program": "dft", "known_error": "In our tests on 74 crystals, 83 quadrupole couplings of various elements lay typically 10% from the measured ones, and within 25% four times in five, though small ones can be far off."}, "notes": ["The gradients are for atoms at rest. Vzz is the tensor's principal value of largest size. A coupling is the size of eQVzz/h, for the isotope's tabulated quadrupole moment Q (Stone, IAEA, INDC(NDS)-0833, 2021). A site's number counts its element's sites in the structure's order."], "caution": "Some of these results are doubtful; see the notes after them.", "values": {"sites": {"Y1": {"Vzz_1e21_V_per_m2": 5.14, "asymmetry": 0.24}, "Y2": {"Vzz_1e21_V_per_m2": -5.63, "asymmetry": 0.02}, "B": {"Vzz_1e21_V_per_m2": 0.09, "asymmetry": 0.41, "Vzz_axis": "along a", "isotope": "11B", "quadrupole_coupling_size_MHz": 0.088, "highest_NQR_line_MHz": 0.045}, "S1": {"Vzz_1e21_V_per_m2": 1.64, "asymmetry": 0.37, "isotope": "33S", "quadrupole_coupling_size_MHz": 2.75, "highest_NQR_line_MHz": 1.41}, "S2": {"Vzz_1e21_V_per_m2": -1.23, "asymmetry": 0.17, "isotope": "33S", "quadrupole_coupling_size_MHz": 2.07, "highest_NQR_line_MHz": 1.04}}}, "structure": {"cell": {"a": 7.858, "b": 11.021, "c": 3.874}, "sites": [["Y", "4g", 0.2722, 0, 0], ["Y", "4j", 0, 0.2655, 0.5], ["B", "2c", 0.5, 0, 0.5], ["S", "2d", 0, 0, 0.5], ["S", "4e", 0.25, 0.25, 0]], "relaxed_in": "r²SCAN", "starting_structure": "a calculated one from the Alexandria database"}, "ground_state": {"method": "r²SCAN", "program": "dft", "energy_above_hull_meV_per_atom": 9, "magnetic_order": "none"}, "notes_on_the_results": {"notes": ["At B, a coarser mesh of k-points changes the gradient by 19%.", "By Löwdin's projections, B's p orbital along the axis of Vzz holds 0.94 electrons, and the two across it 0.94 each on average. These counts move charge from anions to cations, so they compare only between sites with like neighbours, and to about 0.03 electron. In our tests an imbalance of under 0.2 electron followed the gradient poorly.", "At Y1, Y2, S1 and S2, a coarser mesh of k-points may change the gradient by up to a quarter, or by 0.04 × 10²¹ V/m² where it is small."]}, "run_times": {"this_property": ["r²SCAN single point with electric field gradients, 2 runs (8 atoms): 7 s (1,056 k-points) and 10 s (2,448 k-points) on 16 vCPUs (AMD EPYC).", "r²SCAN single point (8 atoms, 540 k-points): 20 s on 4 vCPUs (AMD EPYC).", "Together these used 5.9 vCPU-minutes."]}}